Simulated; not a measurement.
{"formula": "C10H10Cl2HgN6O2", "space_group": "P-1", "property": "relaxed structure and formation energy", "method": {"name": "r²SCAN+rVV10", "program": "dft", "known_error": "On molecular and organic crystals with hydrogen in our tests, none with a Hubbard U, it put 14 formation energies 0.1 eV per atom below their measured enthalpies, and made volumes 5% too small, on average. Its competing phases and elements may have used any of our builds. Put on one zero, their energies agreed within 0.13 meV per atom in nine of ten, but about one magnetic run in fifty ended in another state."}, "notes": ["The values with spin–orbit coupling rest on a further run, with no atom moved. All the others leave it out.", "The hull is built from a list of measured and predicted phases of these elements, in the same method. Most of those were relaxed by a learned potential and then loosely by DFT, which in a few left the potential's cell as it was.", "The formation energy leaves out zero-point energy, which matters with so much hydrogen, and in our tests those of compounds rich in N–H bonds lay 0.06 to 0.19 eV per atom below their measured enthalpies.", "An organic compound can lie far above the hull and still keep, since its bonds change only over high barriers.", "The groups are judged by their atoms' distances, and leave out bonds to metals.", "A label such as C1 counts that element's sites, in the structure's order.", "Our list of phases has no other structure of this formula, so none was compared.", "The gap in r²SCAN+rVV10 is typically 20 to 30% too narrow, by our tests."], "structure": {"cell": {"a": 3.727, "b": 6.346, "c": 14.454, "alpha": 101.48, "beta": 91.63, "gamma": 97.8}, "sites": [["Hg", "1a", 0, 0, 0], ["C", "2i", 0.0951, 0.5761, 0.8101], ["C", "2i", 0.0966, 0.4751, 0.7151], ["C", "2i", 0.125, 0.138, 0.2341], ["C", "2i", 0.1304, 0.2421, 0.3284], ["C", "2i", 0.282, 0.1357, 0.4014], ["O", "2i", 0.4168, 0.9667, 0.3744], ["N", "2i", 0.0135, 0.2297, 0.1655], ["N", "2i", 0.0152, 0.4344, 0.3543], ["N", "2i", 0.2727, 0.2319, 0.4914], ["H", "2i", 0.1842, 0.5022, 0.8667], ["H", "2i", 0.153, 0.3664, 0.5113], ["H", "2i", 0.1905, 0.3185, 0.6953], ["H", "2i", 0.2156, -0.0191, 0.2138], ["H", "2i", 0.3833, 0.1634, 0.5421], ["Cl", "2i", 0.3984, 0.7581, 0.0572]], "relaxed_in": "r²SCAN+rVV10", "before_relaxation": {"source": "a measured one from the Crystallography Open Database", "space_group": "P-1", "cell": {"a": 3.845, "b": 6.417, "c": 14.854, "alpha": 101.14, "beta": 92.53, "gamma": 94.69}, "sites": [["Hg", "1a", 0, 0, 0], ["C", "2i", 0.1, 0.5732, 0.8065], ["C", "2i", 0.103, 0.4735, 0.7137], ["C", "2i", 0.132, 0.1435, 0.2363], ["C", "2i", 0.139, 0.2438, 0.3279], ["C", "2i", 0.293, 0.1365, 0.3999], ["O", "2i", 0.424, 0.9673, 0.3755], ["N", "2i", 0.019, 0.235, 0.169], ["N", "2i", 0.02, 0.4354, 0.3536], ["N", "2i", 0.284, 0.234, 0.4863], ["H", "2i", 0.1823, 0.5047, 0.8518], ["H", "2i", 0.1888, 0.352, 0.4994], ["H", "2i", 0.1923, 0.3417, 0.6986], ["H", "2i", 0.2083, 0.008, 0.2215], ["H", "2i", 0.3724, 0.1795, 0.5296], ["Cl", "2i", 0.3689, 0.7629, 0.0522]]}}, "values": {"formation_energy_eV_per_atom": -0.243, "energy_above_hull_meV_per_atom": 217, "cohesive_energy_eV_per_atom": 4.7, "band_gap_eV": 2.52, "gap_is_direct": true, "least_direct_gap_eV": 2.52, "density_g_per_cm3": 2.59, "volume_Å3_per_atom": 10.69, "magnetic_order": "none", "formation_energy_with_spin_orbit_eV_per_atom": -0.242, "band_gap_with_spin_orbit_eV": 2.48, "least_direct_gap_with_spin_orbit_eV": 2.48, "covalent_groups_of_non_metals_per_formula_unit": {"C5H5N3O": 2}, "dimensions_of_bonding": 1, "is_polar": false, "nearest_neighbours_Å": {"N–H": 1.01, "C–H": 1.08, "C–O": 1.24, "C–N": 1.33, "Hg–Cl": 2.51}, "neighbours": {"Hg": "4 Cl (2 at 2.51 and 2 at 2.78 Å) and 2 N at 2.54 Å", "C1, C2 and C3": "1 H at 1.08 to 1.09 Å, 1 N at 1.33 Å and 1 C at 1.39 to 1.40 Å (N–C–C 121 to 122°)", "C4": "1 N at 1.34 Å and 2 C at 1.39 and 1.50 Å", "C5": "1 O at 1.24 Å, 1 N at 1.33 Å (O–C–N 124°) and 1 C at 1.50 Å", "O": "1 C at 1.24 Å", "N1": "2 C at 1.33 Å (118° apart) and 1 Hg at 2.54 Å", "N2": "2 C at 1.33 and 1.34 Å (117° apart)", "N3": "2 H at 1.01 and 1.03 Å (120° apart) and 1 C at 1.33 Å", "H1, H3 and H4": "1 C at 1.08 to 1.09 Å", "H2": "1 N at 1.01 Å, facing 1 N at 2.25 Å (N–H···N 138°)", "H5": "1 N at 1.03 Å, facing 1 O at 1.79 Å (N–H···O 177°)", "Cl": "2 Hg at 2.51 and 2.78 Å (89° apart)"}, "shortest_distances_of_other_pairs_Å": {"Hg–Hg": 3.73}, "lowest_mixture_of_other_formulas": [{"formula": "NH4Cl", "space_group": "P-43m", "share_of_atoms": 0.387, "formation_energy_eV_per_atom": -0.706, "structure_is_from": "the Materials Project"}, {"formula": "C3H3O3N3", "space_group": "C2/c", "share_of_atoms": 0.258, "formation_energy_eV_per_atom": -0.711, "structure_is_from": "the Materials Project"}, {"formula": "C", "share_of_atoms": 0.258}, {"formula": "N2", "space_group": "P4_2/mnm", "share_of_atoms": 0.065, "formation_energy_eV_per_atom": -0.047, "structure_is_from": "the Materials Project"}, {"formula": "Hg", "share_of_atoms": 0.032}], "energy_above_that_mixture_meV_per_atom": 217}, "measured": ["Measured at 298 K: a = 3.845 Å, b = 6.417 Å, c = 14.854 Å, α = 101.14°, β = 92.53° and γ = 94.69° (Acta Crystallographica E, 2010; COD 2225248). The relaxed volume is 7.4% smaller. In the measured cell, the relaxed fractional coordinates put every atom but H within 0.15 Å of its measured place, and every H within 0.24 Å. A measured place of H is often rough, above all where it was found with X-rays, which hardly see H and put it too near the atom that it is bonded to. One Hg atom's 2 nearest Cl in the measured crystal lie at a mean of 2.37 Å, and in the relaxed one the same atoms lie at a mean of 2.51 Å. Either the calculation or the measurement may be at fault, since published coordinates are often much less sure than the cell.", "Measured: volume 11.54 Å³/atom (298 K, diffraction)."], "notes_on_the_results": {"notes": ["DFT reaches this structure both by itself and after a learned potential has taken the relaxation's first steps. No distortion of lower symmetry was looked for, except any that an order of spins or orbitals brings, so the crystal may be unstable against one.", "Its volume ends 7% smaller than in the measured structure from which it began. The calculation leaves out thermal and zero-point expansion.", "Through its 2 N and 4 Cl, Hg shares edges with 2 Hg. That count leaves out C and O.", "The strongest bonds, judged by their lengths, form chains, and the shortest contact between those is O–H at 1.79 Å. Between atoms other than H it is O–N at 2.82 Å.", "The formation energy is relative to solid Hg, graphite, O₂ molecules, N₂ molecules, H₂ molecules and Cl₂ molecules.", "No moments survive from a start with parallel spins.", "The band gap is direct, at the zone-boundary point k = (0, 0.5, 0). The valence bands are as high at the zone-boundary point k = (0, 0.5, −0.5), to within 0.01 eV. The conduction bands are as low at a point near k = (0.09, −0.48, 0.67), to within 0.01 eV. Here k is in the reciprocal axes of the conventional cell."]}, "run_times": {"relaxation_and_ground_state": ["The learned potential PET-MAD, first guess at the structure, which DFT may not use (31 atoms): 19 s on 4 vCPUs (Intel Xeon).", "r²SCAN+rVV10 single point, 3 runs (31 atoms): from 6 s (24 k-points) to 17 s (32 k-points, spin-polarised) on 16 vCPUs, summing to 35 s.", "r²SCAN+rVV10 relaxation, 5 runs (31 atoms): from 9 s (32 k-points, 2 steps) to 31 s (32 k-points, 16 steps) on 16 vCPUs, summing to 1.8 min.", "r²SCAN+rVV10 single point with band energies, 2 runs (31 atoms, 32 k-points): 8 s (bands at 45 k-points) and 16 s (bands at 150 k-points) on 16 vCPUs.", "r²SCAN+rVV10+SOC single point with band energies (31 atoms, 24 k-points, bands at 13 k-points): 16 s on 16 vCPUs (AMD EPYC).", "Together these used 50 vCPU-minutes."]}}